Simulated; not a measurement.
{"material": "amorphous SiO₂/largely crystalline HfO₂ with an oxide layer of 50% Dy and 50% Ra", "family": "dipole layers between amorphous silica and largely crystalline hafnia", "design": {"dopant": "Dy", "codopant": "Ra", "share": 50}, "added_cations_1e14_per_cm2": {"Dy": 3.63, "Ra": 3.63}, "method": "Learned potentials made this structure. NEP89 quenched the two films, and PET-MAD relaxed them, and then, with every mass set to 25 u, melted the middle of the stack at 5000 K, held it at 3200 K for 4.5 ps, cooled it to 1400 K in 9 ps and then to 100 K, and relaxed it. r²SCAN in our DFT code at 500 eV (PAW, Γ point, dipole correction) then relaxed it for up to 12 steps, towards 0.12 eV/Å. Atoms tagged 0 stayed where the potentials put them, and those tagged 2 moved as one body. The undoped stacks' and crystalline oxides' values were calculated beforehand in our DFT code, with the same PAW files. A threshold shift is the vacuum step of a blank, which is the same stack with a layer of HfO₂, less this stack's. The learned potential is poor for open 4f shells, so it melted Y in place of Dy, and only the DFT relaxation tells the two apart. There Dy is trivalent, with its 4f electrons held in the core, so their levels are left out of the gap.", "check_against_measurements": "This method missed its check: for six elements, differences between mean shifts were 0.32 V off, where 0.25 was allowed and predicting no change gives 0.44. That supports a large change's direction, and not its size. The other quantities are unchecked. Measured with Dy alone, in other stacks: about −0.25 V from a 1 nm cap, of which an unknown share reached the interface (Van Elshocht et al., Journal of Vacuum Science and Technology B 27, 209, 2009). No measured shift was compared for Ra.", "limits": "There is no silicon channel, gate metal or fixed charge, and the layer was put at the interface by hand. The potentials have no explicit long-range electrostatics. PET-MAD's energies favour large dipoles more than r²SCAN's do, so it probably exaggerates differences between layers. The slab's free faces can set its gap. The melt's height is fixed by an assumed volume for each oxide, which the added thickness mostly repeats.", "note": "This is one small glass. Its step scatters from glass to glass by 0.6 to 1.2 V, depending on the layer, so only the mean of many is a prediction. A state's shares are as our DFT code divides it among the atoms, and another division would give other shares.", "caution": "Some of these results are doubtful; see the notes after them.", "zero_of_the_shifts": "The blank only adds HfO₂ to HfO₂, which should shift nothing, yet its vacuum step lies 0.26 ± 0.05 V from that of the stack with no layer, for an unknown cause. So the zero of these shifts is unsure by about that much, and those from the blank were mostly more negative than the measured ones.", "threshold_shift_of_all_cells_V": {"mean": -0.805, "standard_error": 0.084, "cells": 126, "mean_from_the_stack_with_no_layer": -0.534}, "r2SCAN": {"vacuum_step_hafnia_less_silica_eV": -1.361, "slab_gap_eV": 4.284, "highest_filled_state_shares": {"O": 0.94, "Si": 0.01, "Hf": 0.01, "Dy": 0.0, "Ra": 0.03}, "lowest_empty_state_shares": {"O": 0.42, "Si": 0.0, "Hf": 0.56, "Dy": 0.01, "Ra": 0.01}, "threshold_shift_V": -0.232, "largest_force_left_eV_per_angstrom": 0.091, "dopants": {"Dy": {"effective_coordination_number": 4.66, "oxygen_bond_angstrom": 2.225, "share_of_its_oxygens_on_Si": 0.67, "share_of_its_oxygens_on_Hf": 0.33}, "Ra": {"effective_coordination_number": 6.25, "oxygen_bond_angstrom": 2.857, "share_of_its_oxygens_on_Si": 0.71, "share_of_its_oxygens_on_Hf": 0.38}}, "Si_O_Si_bridges": 40, "oxygens_on_one_Si": 16, "O_O_bonds": 0}, "structure_from_the_learned_potentials": {"cell_angstrom": [10.5, 10.5, 30.0], "elements": "O O O Si O Si O Si O O O Si Si O Si O Si O O Si O O O Si Si O O O Si Si O Si O Si O Si O Si O Si O O Si O Si O O O O Si O O O O O O O O O O Si O Si O Si O O O O O Si O O O O O Hf O Hf Hf Hf Hf O O O O Hf O O Hf O O Hf O O Hf O O Hf O O O Hf O O O O Hf O Hf Hf O O O Hf O Hf O Hf O Hf O O Hf O O O O O O O O O O Hf Hf O Hf O Hf O O Hf O O O Dy Ra O Dy Dy O Ra O Dy Ra O O O Ra O O", "tags": "000101100101110000010110110111000110101010011011010010101100001101010001111121112211212122222212221121112121221222111212111222212112112122122112111111111111111111", "positions_angstrom": [[5.747, 2.725, 7.812], [1.735, 3.892, 5.844], [0.318, 4.396, 7.99], [6.458, 2.859, 9.249], [6.294, 5.914, 7.673], [1.771, 3.362, 11.851], [1.23, 3.979, 10.464], [0.259, 4.372, 6.363], [9.318, 0.576, 5.582], [7.092, 0.316, 15.748], [5.131, 6.697, 5.577], [9.18, 5.875, 11.921], [0.434, 5.044, 9.51], [0.64, 2.463, 12.611], [8.843, 1.992, 6.242], [10.344, 5.91, 5.96], [7.461, 5.685, 8.775], [9.013, 8.357, 6.222], [1.593, 8.544, 7.946], [6.748, 8.093, 10.767], [6.5, 4.325, 5.622], [5.588, 8.918, 9.943], [7.134, 1.461, 9.759], [5.953, 2.95, 6.224], [1.542, 8.005, 9.491], [5.085, 10.307, 17.551], [3.918, 0.04, 8.809], [9.56, 5.37, 10.368], [1.414, 5.74, 13.629], [4.232, 8.945, 9.123], [9.634, 3.344, 5.752], [9.035, 6.769, 6.424], [1.346, 0.962, 8.615], [0.92, 1.469, 13.924], [5.292, 1.14, 12.16], [6.416, 5.857, 6.043], [0.593, 8.73, 10.53], [2.049, 9.017, 6.464], [5.342, 3.222, 10.356], [10.226, 0.905, 8.645], [7.055, 6.641, 10.039], [4.352, 7.884, 7.916], [3.193, 3.701, 6.572], [1.316, 6.399, 9.404], [5.459, 0.194, 15.986], [0.735, 9.336, 5.606], [3.053, 8.352, 10.084], [4.623, 9.559, 15.151], [9.304, 1.963, 7.811], [4.699, 2.536, 11.7], [8.743, 6.346, 7.997], [9.842, 10.011, 7.919], [0.882, 5.161, 15.07], [4.4, 3.028, 5.659], [8.752, 7.42, 12.073], [3.531, 5.275, 7.053], [3.072, 2.458, 11.501], [2.309, 7.037, 13.818], [7.236, 1.981, 5.907], [2.794, 10.474, 6.571], [9.833, 9.723, 6.318], [7.792, 6.409, 5.469], [8.067, 0.464, 10.607], [5.06, 3.626, 12.879], [3.943, 6.858, 6.679], [9.629, 0.774, 10.144], [7.516, 4.09, 9.092], [8.003, 4.952, 12.599], [2.828, 7.73, 5.866], [3.059, 2.506, 7.694], [2.815, 0.906, 7.924], [0.124, 5.792, 12.67], [4.276, 7.942, 18.756], [2.303, 0.349, 19.965], [5.025, 5.328, 14.936], [9.1, 3.385, 17.027], [0.535, 5.626, 24.101], [0.522, 4.816, 18.204], [9.191, 3.997, 19.044], [0.618, 1.402, 20.432], [2.286, 8.29, 22.996], [7.534, 5.627, 24.101], [0.689, 2.355, 18.68], [10.012, 10.293, 17.583], [7.535, 6.879, 22.517], [5.638, 0.217, 20.409], [9.284, 8.29, 22.999], [9.277, 2.766, 20.75], [7.532, 4.155, 22.713], [5.781, 3.039, 23.003], [0.533, 9.405, 22.713], [9.282, 4.479, 24.528], [7.535, 0.374, 24.107], [7.532, 1.628, 22.525], [0.044, 2.047, 15.218], [0.534, 0.374, 24.107], [5.788, 9.727, 24.528], [2.284, 4.477, 24.531], [2.378, 3.915, 18.942], [5.827, 2.737, 20.89], [7.537, 9.408, 22.71], [5.825, 8.016, 20.85], [7.553, 6.58, 20.396], [5.719, 5.491, 20.652], [5.779, 1.671, 24.479], [2.273, 2.821, 20.836], [2.282, 6.919, 24.469], [0.625, 6.827, 20.377], [5.784, 6.922, 24.471], [4.033, 5.626, 24.099], [5.746, 4.012, 19.298], [4.03, 4.153, 22.711], [9.282, 9.726, 24.531], [9.285, 1.669, 24.479], [0.481, 3.782, 16.397], [9.245, 8.022, 20.884], [5.874, 9.172, 19.082], [2.281, 1.667, 24.482], [9.284, 9.133, 19.074], [5.781, 4.481, 24.525], [3.958, 1.368, 20.473], [4.119, 5.128, 18.656], [7.547, 7.924, 18.843], [2.282, 3.036, 23.006], [0.534, 6.878, 22.516], [4.034, 6.879, 22.516], [2.286, 9.724, 24.526], [7.452, 2.545, 18.844], [9.286, 6.92, 24.473], [0.376, 7.943, 18.782], [2.327, 7.925, 20.925], [0.534, 1.626, 22.524], [2.195, 5.508, 20.203], [7.452, 5.081, 18.87], [9.282, 3.039, 23.005], [3.966, 6.72, 20.329], [4.031, 1.628, 22.524], [5.787, 8.29, 22.997], [2.475, 1.616, 14.347], [4.036, 0.374, 24.106], [4.038, 9.406, 22.712], [9.47, 0.218, 20.409], [7.534, 1.293, 20.407], [0.534, 4.154, 22.714], [2.309, 4.467, 12.973], [9.427, 5.55, 20.355], [9.823, 9.298, 12.084], [3.612, 6.996, 16.283], [7.898, 9.31, 10.498], [8.481, 1.199, 17.145], [5.957, 5.696, 13.033], [4.993, 1.737, 15.633], [2.103, 0.264, 17.143], [4.086, 2.591, 18.916], [3.822, 3.336, 14.898], [3.648, 9.636, 12.76], [8.284, 0.554, 12.196], [6.006, 7.731, 12.167], [7.579, 10.445, 18.798], [7.463, 2.277, 13.742], [2.449, 3.492, 16.8], [0.56, 10.442, 13.54]]}, "structure_after_r2SCAN": {"cell_angstrom": [10.5, 10.5, 30.0], "elements": "O O O Si O Si O Si O O O Si Si O Si O Si O O Si O O O Si Si O O O Si Si O Si O Si O Si O Si O Si O O Si O Si O O O O Si O O O O O O O O O O Si O Si O Si O O O O O Si O O O O O Hf O Hf Hf Hf Hf O O O O Hf O O Hf O O Hf O O Hf O O Hf O O O Hf O O O O Hf O Hf Hf O O O Hf O Hf O Hf O Hf O O Hf O O O O O O O O O O Hf Hf O Hf O Hf O O Hf O O O Dy Ra O Dy Dy O Ra O Dy Ra O O O Ra O O", "tags": "000101100101110000010110110111000110101010011011010010101100001101010001111121112211212122222212221121112121221222111212111222212112112122122112111111111111111111", "positions_angstrom": [[5.747, 2.725, 7.812], [1.735, 3.892, 5.844], [0.318, 4.396, 7.99], [6.493, 2.835, 9.234], [6.294, 5.914, 7.673], [1.966, 3.381, 11.711], [1.346, 3.893, 10.317], [0.259, 4.372, 6.363], [9.318, 0.576, 5.582], [7.483, 0.475, 15.677], [5.131, 6.697, 5.577], [9.382, 5.878, 12.017], [0.518, 5.032, 9.501], [0.852, 2.576, 12.587], [8.843, 1.992, 6.242], [10.344, 5.91, 5.96], [7.461, 5.685, 8.775], [9.013, 8.357, 6.222], [1.593, 8.544, 7.946], [6.756, 8.138, 10.704], [6.5, 4.325, 5.622], [5.606, 8.944, 9.884], [7.189, 1.449, 9.729], [5.953, 2.95, 6.224], [1.566, 7.996, 9.486], [5.537, 10.551, 17.512], [3.918, 0.04, 8.809], [9.717, 5.381, 10.446], [1.764, 5.766, 13.454], [4.225, 8.953, 9.109], [9.634, 3.344, 5.752], [9.035, 6.769, 6.424], [1.346, 0.962, 8.615], [1.172, 1.529, 13.838], [5.499, 1.141, 12.05], [6.416, 5.857, 6.043], [0.569, 8.723, 10.456], [2.049, 9.017, 6.464], [5.384, 3.248, 10.306], [10.226, 0.905, 8.645], [7.093, 6.65, 10.047], [4.352, 7.884, 7.916], [3.193, 3.701, 6.572], [1.411, 6.381, 9.382], [5.856, 0.382, 15.919], [0.735, 9.336, 5.606], [3.069, 8.362, 10.088], [4.96, 9.744, 15.162], [9.304, 1.963, 7.811], [4.831, 2.512, 11.657], [8.743, 6.346, 7.997], [9.842, 10.011, 7.919], [1.755, 5.045, 14.95], [4.4, 3.028, 5.659], [9.036, 7.429, 12.205], [3.531, 5.275, 7.053], [3.211, 2.38, 11.427], [2.497, 7.166, 13.555], [7.236, 1.981, 5.907], [2.794, 10.474, 6.571], [9.833, 9.723, 6.318], [7.792, 6.409, 5.469], [8.096, 0.456, 10.628], [5.214, 3.623, 12.8], [3.943, 6.858, 6.679], [9.656, 0.777, 10.146], [7.516, 4.09, 9.092], [8.137, 4.989, 12.599], [2.828, 7.73, 5.866], [3.059, 2.506, 7.694], [2.815, 0.906, 7.924], [0.26, 5.623, 12.864], [4.904, 7.992, 18.484], [2.85, 0.484, 19.687], [5.239, 5.414, 14.757], [9.566, 3.633, 16.811], [1.114, 5.704, 23.844], [1.121, 4.9, 18.017], [9.774, 4.069, 18.848], [1.148, 1.486, 20.174], [2.865, 8.368, 22.74], [8.113, 5.705, 23.844], [0.928, 2.44, 18.445], [10.524, 10.329, 17.282], [8.115, 6.957, 22.261], [6.218, 0.29, 20.22], [9.864, 8.368, 22.742], [9.825, 2.843, 20.572], [8.112, 4.233, 22.456], [6.361, 3.117, 22.746], [1.113, 9.483, 22.457], [9.862, 4.557, 24.272], [8.115, 0.452, 23.85], [8.111, 1.706, 22.269], [0.299, 2.045, 15.161], [1.114, 0.452, 23.851], [6.368, 9.805, 24.272], [2.864, 4.555, 24.274], [2.989, 4.015, 18.748], [6.42, 2.824, 20.647], [8.116, 9.486, 22.453], [6.412, 8.114, 20.6], [8.133, 6.678, 20.133], [6.274, 5.587, 20.414], [6.358, 1.749, 24.223], [2.815, 2.917, 20.564], [2.862, 6.997, 24.212], [1.194, 6.92, 20.119], [6.363, 7.0, 24.214], [4.612, 5.704, 23.842], [6.329, 4.113, 19.069], [4.61, 4.231, 22.454], [9.862, 9.804, 24.275], [9.865, 1.747, 24.223], [0.974, 3.791, 16.28], [9.816, 8.107, 20.626], [6.447, 9.274, 18.842], [2.861, 1.745, 24.225], [9.841, 9.21, 18.781], [6.361, 4.559, 24.268], [4.541, 1.431, 20.201], [4.665, 5.217, 18.416], [8.114, 8.001, 18.567], [2.861, 3.114, 22.749], [1.113, 6.956, 22.259], [4.614, 6.957, 22.259], [2.866, 9.802, 24.27], [8.049, 2.632, 18.621], [9.866, 6.998, 24.216], [0.935, 8.004, 18.512], [2.907, 8.036, 20.661], [1.113, 1.704, 22.267], [2.775, 5.622, 19.986], [8.024, 5.178, 18.671], [9.862, 3.117, 22.748], [4.543, 6.82, 20.064], [4.61, 1.706, 22.267], [6.366, 8.368, 22.74], [2.719, 1.73, 14.27], [4.616, 0.452, 23.85], [4.618, 9.484, 22.456], [10.046, 0.278, 20.152], [8.106, 1.368, 20.162], [1.114, 4.232, 22.457], [2.608, 4.618, 12.586], [10.008, 5.638, 20.13], [9.944, 9.36, 12.09], [3.933, 7.162, 16.082], [7.932, 9.301, 10.478], [9.077, 1.332, 16.878], [6.096, 5.71, 12.855], [5.365, 1.904, 15.511], [2.653, 0.388, 16.87], [4.693, 2.708, 18.717], [4.09, 3.458, 14.802], [3.819, 9.687, 12.703], [8.356, 0.534, 12.203], [6.094, 7.796, 12.13], [8.144, 10.533, 18.56], [7.642, 2.425, 13.689], [2.887, 3.315, 16.761], [0.835, 10.514, 13.403]]}, "notes_on_the_results": {"known_limit": "Where our DFT code holds a lanthanide's 4f shell in the core, it uses pslibrary's PAW files with an added f projector. That projector was set by agreement with VASP, so a repeat in VASP isn't wholly independent. "}, "run_times": ["melt and quench of 2 cells with the learned potential PET-MAD, 64 runs (162 atoms): 3,016 to 5,166 s each on 4 vCPUs (AMD EPYC, Intel Xeon).", "r²SCAN relaxation in our DFT code, 126 runs (162 atoms): 286 to 3,027 s each on 16 vCPUs (AMD EPYC, Intel Xeon).", "HSE06 single point in our DFT code, 4 runs (162 atoms): 567 to 840 s each on 16 vCPUs (AMD EPYC)."]}